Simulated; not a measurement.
{"formula": "NaBaIrF6", "space_group": "P312", "property": "Bader charges", "method": {"name": "r²SCAN, with Bader's analysis of the density", "program": "our DFT code", "known_error": "In our tests on over 100 crystals, our DFT code's and VASP's mean charges of an element differed by 0.01 e in the median, and by about 0.3 e at most, in perchlorates, where our DFT code's match a calculation with all the electrons."}, "notes": ["A Bader charge is not an oxidation state: in a salt it's usually smaller, and in an alloy it also counts how the atoms share the space.", "Our own script averages the atoms' charges, and gives any maximum of the density on a bond between two like atoms of a non-metal or metalloid to those atoms.", "The values leave out spin–orbit coupling.", "The remaining notes are on the crystal's structure and ground state.", "In our tests on compounds of Rh, Ir, Pd, Pt or Au with oxygen or a halogen, the gap in r²SCAN was typically 30 to 50% narrower than HSE06's, which may itself be too wide.", "With spin–orbit coupling a gap in r²SCAN is usually too narrow, so it needn't be nearer the real one than the gap without."], "structure": {"cell": {"a": 5.61, "c": 5.569}, "sites": [["Na", "1a", 0, 0, 0], ["Ba", "1d", "1/3", "2/3", 0.5], ["Ir", "1e", "2/3", "1/3", 0], ["F", "6l", 0.368, 0.0451, 0.791]], "relaxed_in": "r²SCAN", "starting_structure": "a calculated one from the Alexandria database"}, "values": {"mean_charges_e": {"Na": 0.9, "Ba": 1.77, "Ir": 1.72, "F": -0.73}, "mean_basin_volumes_Å3": {"Na": 7.9, "Ba": 26.6, "Ir": 14.2, "F": 16.5}}, "ground_state": {"method": "r²SCAN", "program": "our DFT code", "energy_above_hull_meV_per_atom": 51, "magnetic_order": "none"}, "notes_on_the_results": {"notes": ["The basins leave out 3% of the cell, where the density is under 0.001 electrons per bohr³."]}, "run_times": {"this_property": ["Our DFT code, r²SCAN single point with Bader charges (9 atoms, 7×7×7 k-mesh): 25 s on 4 vCPUs (Intel Xeon)."]}}